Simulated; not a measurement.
{"formula": "Cu5Si", "space_group": "Amm2", "property": "Bader charges", "method": {"name": "r²SCAN, with Bader's analysis of the density", "program": "our DFT code", "known_error": "In our tests on over 100 crystals, our DFT code's and VASP's mean charges of an element differed by 0.01 e in the median, and by about 0.3 e at most, in perchlorates, where our DFT code's match a calculation with all the electrons."}, "notes": ["A Bader charge is not an oxidation state: in a salt it's usually smaller, and in an alloy it also counts how the atoms share the space.", "Our own script averages the atoms' charges, and gives any maximum of the density on a bond between two like atoms of a non-metal or metalloid to those atoms.", "Electrons between the atoms, as in an electride, count as an atom's unless the density has a maximum there."], "caution": "The crystal's structure or ground state is in some doubt; see the notes after the results.", "structure": {"cell": {"a": 4.103, "b": 2.64, "c": 12.855}, "sites": [["Cu", "2a", 0, 0, 0], ["Cu", "2a", 0, 0, 0.3303], ["Cu", "2a", 0, 0, 0.6649], ["Cu", "2b", 0.5, 0, 0.1188], ["Cu", "2b", 0.5, 0, 0.448], ["Si", "2b", 0.5, 0, 0.7841]], "relaxed_in": "r²SCAN", "starting_structure": "a calculated one from the Alexandria database"}, "values": {"mean_charges_e": {"Cu": -0.01, "Si": 0.06}, "mean_basin_volumes_Å3": {"Cu": 11.3, "Si": 12.9}}, "ground_state": {"method": "r²SCAN", "program": "our DFT code", "energy_above_hull_meV_per_atom": 66, "magnetic_order": "none"}, "notes_on_the_results": {"notes": ["The remaining notes are on the crystal's structure and ground state.", "Another structure of this formula, one from Alexandria in space group P-62m, lies 51 meV per atom below the crystal."]}, "run_times": {"this_property": ["Our DFT code, r²SCAN single point with Bader charges (6 atoms, 1,260 k-points): 45 s on 4 vCPUs (AMD EPYC)."]}}